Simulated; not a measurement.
{"formula": "CeO2", "space_group": "Fm-3m", "property": "point defect", "of": {"defect": "interstitial Ce"}, "method": {"name": "HSE06 supercell at one k-point, with the atoms relaxed from where r²SCAN left them after a search in PBEsol, and corrected for its size, with r²SCAN's changes of energy in a larger supercell of 117 atoms", "program": "VASP 6.6.1, with our DFT code for the band gap and the permittivities, and pydefect 0.10.1 for the correction", "known_error": "This sort of defect wasn't checked systematically, but donors' levels deeper than 0.1 eV were 0.3 eV from measured ones on average, and anion vacancies' 0.5 eV; those tests had no larger supercell and no relaxation in the hybrid."}, "notes": ["Charges from +4 to 0 were calculated, in a supercell of 60 atoms whose images lie 10.2 Å apart. There, at one mean-value k-point, away from Γ, VASP relaxed eleven defect structures with PBEsol, and then, with r²SCAN, the best at each charge that the defect held. A relaxation stops, often at its first step in the second functional, once it is predicted to gain under 4 meV more in the first or 8 meV in the second, and that gain is counted. One that runs out of steps may have up to 50 meV left. The size correction (after Kumagai and Oba) uses a static permittivity of 29.", "The remaining notes are on the crystal's structure and ground state.", "The gap in r²SCAN is typically 20 to 30% too narrow, by our tests."], "caution": "Some of these results are doubtful; see the notes after them.", "structure": {"cell": {"a": 5.438}, "sites": [["Ce", "4a", 0, 0, 0], ["O", "8c", 0.25, 0.25, 0.25]], "relaxed_in": "r²SCAN", "starting_structure": "a measured one from the Crystallography Open Database"}, "values": {"stable_charges": null, "transition_levels": null}, "ground_state": {"method": "r²SCAN", "program": "our DFT code", "energy_above_hull_meV_per_atom": 0, "magnetic_order": "none"}, "notes_on_the_results": {"notes": ["VASP then relaxed the perfect cell and five of the defect's structures in HSE06, on the same lattice. The perfect cell's atoms hardly moved. The valence-band top is the perfect cell's highest level, moved by r²SCAN's step from its k-point to the true top, and the gap of 3.5 eV is HSE06's by our DFT code.", "With r²SCAN, VASP also relaxed the states that are stable or nearly so in a larger supercell, of 117 atoms whose images lie 12.8 Å apart, and corrected them likewise. That changed their energies by −0.13 eV at +4, −0.19 eV at +3 and −0.22 eV at +2. HSE06 wasn't run in that cell, and its energies at those charges are given the same changes.", "Its levels in HSE06 aren't settled, since not every run finished soundly.", "Counting from the valence-band top, the study from r²SCAN's energies, in the same gap, has (+4/+3) at 2.30 eV; (+3/+2) at 2.41 eV; (+2/+1) not settled; (+1/0) not settled. Not all of that study's levels are settled.", "These further numbers aren't settled. By HSE06's own states, at +4, +3, +2 and 0, (+4/+3) lies 0.94 eV below the conduction-band bottom, and (+3/+2) lies 0.87 eV below the conduction-band bottom."]}, "run_times": {"this_property": ["Our DFT code, r²SCAN single point (3 atoms, 6×6×6 k-mesh): 2 s on 4 vCPUs (AMD EPYC).", "Our DFT code, HSE06 single point with band energies (3 atoms, 6×6×6 k-mesh, bands at 4 k-points): 15 s on 16 vCPUs (AMD EPYC).", "Our DFT code, r²SCAN single point with band energies (3 atoms, 432 k-points, bands at 4 k-points): 3 s on 4 vCPUs (AMD EPYC).", "Our DFT code, r²SCAN DFPT Γ-point phonons, permittivity and Born charges with their ground state (3 atoms, 7×7×7 k-mesh, 8×8×8 k-mesh for the field's response in a reduced basis, 12×12×12 k-mesh for the sum of the electric susceptibility): 41 s on 4 vCPUs (AMD EPYC).", "pydefect, finite-size charge corrections, 19 runs: 2 to 3 s each on 4 vCPUs, summing to 45 s.", "Its runs, timed or not, include those on the perfect crystal, and the semilocal search for the defect's structures."]}}